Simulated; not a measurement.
{"formula": "C6H3ClN2O4", "space_group": "P2_1/c", "property": "relaxed structure and formation energy", "method": {"name": "r²SCAN+rVV10", "program": "dft", "known_error": "On molecular and organic crystals with hydrogen in our tests, none with a Hubbard U, it put 14 formation energies 0.1 eV per atom below their measured enthalpies, and made volumes 5% too small, on average. Its competing phases and elements may have used any of our builds. Put on one zero, their energies agreed within 0.13 meV per atom in nine of ten, but about one magnetic run in fifty ended in another state."}, "notes": ["A learned potential took the relaxation's first steps, and DFT finished it. No distortion of lower symmetry was looked for, except any that an order of spins or orbitals brings, so the crystal may be unstable against one.", "The hull is built from a list of measured and predicted phases of these elements, in the same method. Most of those were relaxed by a learned potential and then loosely by DFT, which in a few left the potential's cell as it was.", "The cohesive energy is relative to free atoms, and not to free molecules.", "An organic compound can lie far above the hull and still keep, since its bonds change only over high barriers.", "The groups are judged by their atoms' distances, and leave out bonds to metals.", "A label such as C1 counts that element's sites, in the structure's order.", "The formation energy is relative to graphite, H₂ molecules, O₂ molecules, N₂ molecules and Cl₂ molecules.", "Our list of phases has no other structure of this formula, so none was compared.", "In a crystal of molecules, the gap in r²SCAN+rVV10 was typically 35 to 45% narrower than by G₀W₀ in our tests."], "values": {"formation_energy_eV_per_atom": -0.088, "energy_above_hull_meV_per_atom": 640, "cohesive_energy_eV_per_atom": 4.81, "band_gap_eV": 2.53, "gap_is_direct": false, "least_direct_gap_eV": 2.58, "density_g_per_cm3": 1.78, "volume_Å3_per_atom": 11.8, "magnetic_order": "none", "covalent_groups_of_non_metals_per_formula_unit": {"C6H3ClN2O4": 1}, "dimensions_of_bonding": 0, "is_polar": false, "nearest_neighbours_Å": {"C–H": 1.08, "O–N": 1.22, "C–C": 1.38, "C–Cl": 1.72}, "neighbours": {"C1, C2 and C6": "1 H at 1.08 Å and 2 C at 1.38 to 1.39 Å (C–C–C 118 to 120°)", "C3 and C5": "2 C at 1.38 to 1.39 Å and 1 N at 1.46 Å", "C4": "2 C at 1.39 Å (122° apart) and 1 Cl at 1.72 Å", "H1, H2 and H3": "1 C at 1.08 Å", "O1, O2, O3 and O4": "1 N at 1.22 to 1.23 Å", "N1 and N2": "2 O at 1.22 to 1.23 Å (125° apart) and 1 C at 1.46 Å", "Cl": "1 C at 1.72 Å"}, "lowest_mixture_of_other_formulas": [{"formula": "CO2", "space_group": "Pa-3", "share_of_atoms": 0.375, "formation_energy_eV_per_atom": -1.384, "structure_is_from": "the Materials Project"}, {"formula": "NH4Cl", "space_group": "P-43m", "share_of_atoms": 0.281, "formation_energy_eV_per_atom": -0.706, "structure_is_from": "the Materials Project"}, {"formula": "C", "share_of_atoms": 0.245}, {"formula": "N2", "space_group": "P4_2/mnm", "share_of_atoms": 0.078, "formation_energy_eV_per_atom": -0.047, "structure_is_from": "the Materials Project"}, {"formula": "C2Cl6", "space_group": "Pnma", "share_of_atoms": 0.021, "formation_energy_eV_per_atom": -0.301, "structure_is_from": "the Materials Project"}], "energy_above_that_mixture_meV_per_atom": 640}, "measured": ["Measured at 150 K: a = 7.554 Å, b = 7.821 Å, c = 14.687 Å and β = 114.44° (Barnett et al., Crystal Growth & Design, 2008; COD 4503061). The relaxed volume is 4.4% smaller. In the measured cell, the relaxed fractional coordinates put every atom but H within 0.05 Å of its measured place, and every H within 0.18 Å. A measured place of H is often rough, above all where it was found with X-rays, which hardly see H and put it too near the atom that it is bonded to.", "Measured: volume 12.34 Å³/atom (150 K, diffraction)."], "structure": {"cell": {"a": 7.368, "b": 7.771, "c": 14.556, "beta": 115.02}, "sites": [["C", "4e", 0.2429, 0.2235, 0.1966], ["C", "4e", 0.2443, 0.1302, 0.7513], ["C", "4e", 0.247, 0.2406, 0.1028], ["C", "4e", 0.2496, 0.5312, 0.2114], ["C", "4e", 0.255, 0.0968, 0.5646], ["C", "4e", 0.2566, 0.5506, 0.118], ["H", "4e", 0.2331, 0.0963, 0.2247], ["H", "4e", 0.2389, 0.1407, 0.8241], ["H", "4e", 0.2664, 0.676, 0.0879], ["O", "4e", 0.1171, 0.0931, 0.952], ["O", "4e", 0.1848, 0.5374, 0.9129], ["O", "4e", 0.3204, 0.5412, 0.5876], ["O", "4e", 0.4028, 0.1698, 0.4592], ["N", "4e", 0.2285, 0.0862, 0.0428], ["N", "4e", 0.2811, 0.0758, 0.4712], ["Cl", "4e", 0.2435, 0.7109, 0.279]], "relaxed_in": "r²SCAN+rVV10", "before_relaxation": {"source": "a measured one from the Crystallography Open Database", "space_group": "P2_1/c", "cell": {"a": 7.554, "b": 7.821, "c": 14.687, "beta": 114.44}, "sites": [["C", "4e", 0.2378, 0.2257, 0.1938], ["C", "4e", 0.2405, 0.1284, 0.7478], ["C", "4e", 0.2465, 0.2427, 0.1019], ["C", "4e", 0.2496, 0.5307, 0.2093], ["C", "4e", 0.2571, 0.0962, 0.5653], ["C", "4e", 0.2592, 0.5495, 0.1178], ["H", "4e", 0.23, 0.1158, 0.2193], ["H", "4e", 0.2362, 0.1379, 0.8114], ["H", "4e", 0.267, 0.6594, 0.0922], ["O", "4e", 0.1187, 0.0946, 0.9537], ["O", "4e", 0.1865, 0.5341, 0.9141], ["O", "4e", 0.32, 0.5364, 0.5863], ["O", "4e", 0.4002, 0.1697, 0.4595], ["N", "4e", 0.2286, 0.0883, 0.0425], ["N", "4e", 0.2812, 0.0768, 0.4718], ["Cl", "4e", 0.2466, 0.7107, 0.2769]]}}, "notes_on_the_results": {"notes": ["The strongest bonds, judged by their lengths, form separate C₆H₃O₄N₂Cl groups, and the shortest contact between those is H–O at 2.23 Å. Between atoms other than H it is O–N at 2.85 Å.", "No moments survive from a start with parallel spins.", "The band gap is indirect, from the zone-boundary point k = (0.5, 0, 0) to a point near k = (0.5, 0.4, 0). The least direct gap lies at the zone-boundary point k = (0.5, 0, 0). Here k is in the reciprocal axes of the conventional cell."]}, "run_times": {"relaxation_and_ground_state": ["The learned potential PET-MAD, first guess at the structure, which DFT may not use (64 atoms): 29 s on 4 vCPUs (AMD EPYC).", "r²SCAN+rVV10 single point (64 atoms, 12 k-points, spin-polarised): 17 s on 16 vCPUs (AMD EPYC).", "r²SCAN+rVV10 relaxation (64 atoms, 12 k-points, 11 steps): 2.2 min on 4 vCPUs (Intel Xeon 6975P-C).", "r²SCAN+rVV10 relaxation (64 atoms, 60 k-points, 2 steps): 4 s on one H100 GPU.", "r²SCAN+rVV10 single point with band energies, 2 runs (64 atoms, 12 k-points): 23 s (bands at 44 k-points) and 49 s (bands at 22 k-points) on 16 vCPUs (AMD EPYC).", "r²SCAN+rVV10 single point with band energies (64 atoms, 12 k-points, bands at 16 k-points): 58 s on 4 vCPUs (AMD EPYC 7R13).", "Together these used 38 vCPU-minutes and 4 s of an H100."]}}